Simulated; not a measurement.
{"material": "amorphous Sb₂₅Si₁₁Ge₈Te₅₆", "family": "chalcogenide glasses", "design": {"Ge": 8, "As": 0, "Sb": 25, "Si": 11, "Ga": 0, "chalcogens": {"Te": 100}}, "nominal_atomic_percent": {"Sb": 25, "Si": 11, "Ge": 8, "Te": 56.0}, "method": "A learned potential (a NEP fitted to r²SCAN-D3) cooled 16 melts of about 400 atoms from 1400 K at 0.5 K/ps in LAMMPS. The melts were cooled under 0.1 GPa, which was then released. The densities and neighbours are the potential's, at 300 K, over the 16 that stayed amorphous. The mean coordination counts an atom's neighbours, which lie within 1.18 times the sum of the covalent radii. The neighbours are counted in the same way. The rest are means over small cells, which the potential quenched faster. r²SCAN-D3 in the DFT code relaxed the atoms without spin, in a cell whose volume the potential had set, and HSE06 was run on the result. A gap lies between a cell's highest filled and lowest empty levels at Γ. The gap without tail states leaves about four orbitals per hundred atoms out of each band. The formation energy is from the elements' crystals, with no correction. The quench is many orders of magnitude faster than any real melt's, and the glass has no hydrogen or pores, so a deposited film may be denser or lighter. This composition may crystallise or unmix when it is really melted. In tests r²SCAN-D3 lowered the potential's resting cells by 20 to 75 meV/atom, so the potential's structures are approximate.", "check_against_measurements": {"summary": "This method's density was compared with 44 bulk chalcogenide glasses. It was 5% low on average and 12% low at worst, and a change between any two was off by 4.4% (root mean square). Between like glasses of one series it did no better than keeping the volume of an atom constant. The error follows the composition, for a reason that is unchecked. Ge–As–Se glasses with at most 25% Ge and at least 60% Se were 6 to 10% too light and GeS₂ 12%, while selenides with 33 to 40% Ge were within 2%, glasses with Ga within about 3%, and tellurides 0 to 5% too light. The number density is the same quantity over the known mean mass, so it has the same errors. No deposited film was compared, and nor was any gap, formation energy or coordination number.", "properties": {"density": {"bar": "met", "least_change_taken_as_resolved": "13%"}, "number density": {"bar": "met", "least_change_taken_as_resolved": "13%"}}}, "density_g_per_cm3": {"mean": 5.316, "standard_error": 0.013}, "atoms_per_nm3": {"mean": 28.892, "standard_error": 0.069}, "mean_coordination": {"mean": 2.902, "standard_error": 0.008}, "formation_energy_ev_per_atom": {"mean": 0.019, "standard_error": 0.005}, "r2scan_gap_ev": {"mean": 0.538, "standard_error": 0.101}, "r2scan_gap_without_tail_states_ev": {"mean": 1.069, "standard_error": 0.03}, "hse06_gap_ev": {"mean": 0.746, "standard_error": 0.126}, "hse06_gap_without_tail_states_ev": {"mean": 1.369, "standard_error": 0.036}, "each_glass_density_g_per_cm3": [5.31, 5.264, 5.296, 5.228, 5.262, 5.313, 5.387, 5.408, 5.235, 5.334, 5.362, 5.311, 5.324, 5.348, 5.326, 5.34], "neighbours": {"Ge": {"Ge": {"number": 0.152, "distance_angstrom": 2.572}, "Sb": {"number": 0.35, "distance_angstrom": 2.763}, "Si": {"number": 0.146, "distance_angstrom": 2.427}, "Te": {"number": 2.984, "distance_angstrom": 2.737}}, "Sb": {"Ge": {"number": 0.112, "distance_angstrom": 2.763}, "Sb": {"number": 0.549, "distance_angstrom": 2.971}, "Si": {"number": 0.092, "distance_angstrom": 2.646}, "Te": {"number": 2.732, "distance_angstrom": 2.954}}, "Si": {"Ge": {"number": 0.107, "distance_angstrom": 2.427}, "Sb": {"number": 0.209, "distance_angstrom": 2.646}, "Si": {"number": 0.466, "distance_angstrom": 2.352}, "Te": {"number": 3.219, "distance_angstrom": 2.546}}, "Te": {"Ge": {"number": 0.426, "distance_angstrom": 2.737}, "Sb": {"number": 1.22, "distance_angstrom": 2.954}, "Si": {"number": 0.632, "distance_angstrom": 2.546}, "Te": {"number": 0.045, "distance_angstrom": 2.994}}}, "small_cells": {"asked": 6, "relaxed": 6, "with_hse06": 6, "whose_relaxation_ended_early": 0, "with_crystalline_order": 0}, "run_times": ["a learned potential's quench at 0.5 K/ps in LAMMPS, 4 melts to a run, 4 runs (400 atoms): 4,784 to 4,822 s each on 4 vCPUs (AMD EPYC).", "a learned potential's quench of 6 small cells in LAMMPS (80 atoms): 202 s on 4 vCPUs (AMD EPYC).", "r²SCAN-D3 relaxation, 6 runs (79 to 81 atoms): 85 to 536 s each on 16 vCPUs (AMD EPYC, Intel Xeon).", "r²SCAN-D3 single point, 6 runs (79 to 81 atoms): 8 to 17 s each on 16 vCPUs (AMD EPYC, Intel Xeon).", "HSE06 single point, 6 runs (79 to 81 atoms): 33 to 81 s each on 16 vCPUs (AMD EPYC, Intel Xeon)."]}